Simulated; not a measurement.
{"formula": "Sc6C2PSe3", "space_group": "C2/m", "property": "Bader charges", "method": {"name": "r²SCAN, with Bader's analysis of the density", "program": "our DFT code", "known_error": "In our tests on over 100 crystals, our DFT code's and VASP's mean charges of an element differed by 0.01 e in the median, and by about 0.3 e at most, in perchlorates, where our DFT code's match a calculation with all the electrons."}, "notes": ["A Bader charge is not an oxidation state: in a salt it's usually smaller, and in an alloy it also counts how the atoms share the space.", "Our own script averages the atoms' charges, and gives any maximum of the density on a bond between two like atoms of a non-metal or metalloid to those atoms.", "Electrons between the atoms, as in an electride, count as an atom's unless the density has a maximum there."], "structure": {"cell": {"a": 16.133, "b": 3.6, "c": 7.47, "beta": 105.3}, "sites": [["Sc", "4i", 0.1686, 0, 0.1264], ["Sc", "4i", 0.1801, 0, 0.557], ["Sc", "4i", 0.479, 0, 0.7476], ["C", "4i", 0.33, 0, 0.6618], ["P", "2a", 0, 0, 0], ["Se", "2c", 0, 0, 0.5], ["Se", "4i", 0.3375, 0, 0.1677]], "relaxed_in": "r²SCAN", "starting_structure": "a calculated one from the Alexandria database"}, "values": {"mean_charges_e": {"Sc": 1.72, "C": -2.23, "P": -1.8, "Se": -1.36}, "mean_basin_volumes_Å3": {"Sc": 10.4, "C": 19.6, "P": 25.7, "Se": 27.4}}, "ground_state": {"method": "r²SCAN", "program": "our DFT code", "energy_above_hull_meV_per_atom": 16, "magnetic_order": "none"}, "repeats": [{"of": "Bader's analysis", "report": ["The program critic2 divided VASP's r²SCAN density of our DFT code's structure among the atoms by Bader's method.", "Bader charges, in e, as each element's mean: Sc +1.70, C −2.20, P −1.77 and Se −1.34."]}], "run_times": {"this_property": ["Our DFT code, r²SCAN single point with Bader charges (12 atoms, 450 k-points): 17 s on 16 vCPUs (AMD EPYC)."]}}